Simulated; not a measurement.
{"series": "A free film of tetragonal (P4₂/nmc) ZrO2 with (001) faces, at its crystal's own lattice, bare", "what_changes": "the thickness", "about": "These values are gathered from the members' own records, and the series may have further members that aren't given here. A pair of members is compared in the methods that have both. The methods disagree on it if two put it in opposite orders, each by more than any stated margin, and it's otherwise too close to tell if one is within that margin. Signs are counted likewise. A percentage is null where the mean size is within the margin. Agreement between methods doesn't show that they're right.", "quantities": [{"quantity": "the mean surface energy of its two faces, in J/m²", "methods_and_checks": ["Single points, in VASP unless another code is named, on r²SCAN+rVV10 structures that the learned potential PET-MAD searched, at 0 K with static nuclei. One-shot HSE06 is HSE06's energy and levels on r²SCAN+rVV10's orbitals, without self-consistency. r²SCAN+rVV10's bare surface energies, as means over Wulff shapes, against 17 measured on oxides, nearly all by calorimetry on powders: 28% off on average (our mark is 25%), and 7 are too large in size; the changes between them are 79% off (mark 50%), and 37 of 49 go the right way. This missed our marks. The measurements disagree too: monoclinic ZrO2 has 3.45 J/m² by its heat of solution (Radha et al., 2009), and 1.93 by that of adsorbing water (Drazin and Castro, 2015). r²SCAN+rVV10's shifts of the outer atoms, against 18 from diffraction on TiO2, Al2O3, MgO and ZnO: 64% off on average (our mark is 40%), and 12 are too large in size; 16 of 18 have the right sign. This missed our marks. A search with twice the effort, from another seed, found a lower form, by over 0.02 J/m², in 0 of 40 bare films that keep their phase. The largest gain was 0.00 J/m², or 0% of their mean surface energy. The records give the forms so found, but a film with no such start may have missed as much."], "members": [{"member": "2 layers", "r²SCAN+rVV10": 1.526, "r²SCAN": 1.29, "PBEsol": 1.248, "LDA": 1.534, "one-shot HSE06": 1.161, "HSE06": 1.164}, {"member": "3 layers", "r²SCAN+rVV10": 1.599, "r²SCAN": 1.347, "PBEsol": 1.31, "LDA": 1.608, "one-shot HSE06": 1.225, "HSE06": 1.229}, {"member": "4 layers", "r²SCAN+rVV10": 1.629, "r²SCAN": 1.37, "PBEsol": 1.338, "LDA": 1.645, "one-shot HSE06": 1.254, "HSE06": 1.258}, {"member": "5 layers", "note": "A film that we count as having left this phase is 0.01 J/m² lower in r²SCAN+rVV10.", "r²SCAN+rVV10": 1.641, "r²SCAN": 1.377, "PBEsol": 1.348, "LDA": 1.659, "one-shot HSE06": 1.263, "HSE06": 1.267}, {"member": "6 layers", "note": "A film that we count as having left this phase is 0.03 J/m² lower in r²SCAN+rVV10.", "r²SCAN+rVV10": 1.649, "r²SCAN": 1.385, "PBEsol": 1.354, "LDA": 1.664, "one-shot HSE06": 1.269, "HSE06": 1.273}, {"member": "7 layers", "r²SCAN+rVV10": 1.648, "r²SCAN": 1.383, "PBEsol": 1.352, "LDA": 1.662, "one-shot HSE06": 1.268, "HSE06": 1.271}, {"member": "8 layers", "r²SCAN+rVV10": 1.651, "r²SCAN": 1.386, "PBEsol": 1.355, "LDA": 1.664, "one-shot HSE06": 1.27, "HSE06": 1.274}, {"member": "12 layers", "r²SCAN+rVV10": 1.65, "r²SCAN": 1.381, "PBEsol": 1.359, "LDA": 1.678, "one-shot HSE06": 1.27}], "agreement": {"margin": 0.02, "all methods": {"on_each_member's_sign": {"agree": 8, "disagree": 0}, "on_each_pair's_order": {"agree": 13, "disagree": 0, "too_close_to_tell": 15}}, "r²SCAN against r²SCAN+rVV10": {"on_each_member's_sign": {"agree": 8, "disagree": 0}, "on_each_pair's_order": {"agree": 13, "disagree": 0, "too_close_to_tell": 15}, "mean_difference": -0.259, "mean_absolute_difference_as_percent_of_the_mean_size": 16.0, "mean_absolute_difference_in_changes_between_members_as_percent_of_their_mean_size": 26.2}, "PBEsol against r²SCAN+rVV10": {"on_each_member's_sign": {"agree": 8, "disagree": 0}, "on_each_pair's_order": {"agree": 14, "disagree": 0, "too_close_to_tell": 14}, "mean_difference": -0.291, "mean_absolute_difference_as_percent_of_the_mean_size": 17.9, "mean_absolute_difference_in_changes_between_members_as_percent_of_their_mean_size": 14.6}, "LDA against r²SCAN+rVV10": {"on_each_member's_sign": {"agree": 8, "disagree": 0}, "on_each_pair's_order": {"agree": 14, "disagree": 0, "too_close_to_tell": 14}, "mean_difference": 0.0151, "mean_absolute_difference_as_percent_of_the_mean_size": 0.9, "mean_absolute_difference_in_changes_between_members_as_percent_of_their_mean_size": 16.3}, "one-shot HSE06 against r²SCAN+rVV10": {"on_each_member's_sign": {"agree": 8, "disagree": 0}, "on_each_pair's_order": {"agree": 13, "disagree": 0, "too_close_to_tell": 15}, "mean_difference": -0.377, "mean_absolute_difference_as_percent_of_the_mean_size": 23.2, "mean_absolute_difference_in_changes_between_members_as_percent_of_their_mean_size": 13.3}, "HSE06 against r²SCAN+rVV10": {"on_each_member's_sign": {"agree": 7, "disagree": 0}, "on_each_pair's_order": {"agree": 11, "disagree": 0, "too_close_to_tell": 10}, "mean_difference": -0.372, "mean_absolute_difference_as_percent_of_the_mean_size": 23.0, "mean_absolute_difference_in_changes_between_members_as_percent_of_their_mean_size": 13.0}}}, {"quantity": "the film's energy over the compound's usual crystal, in meV per cation", "methods_and_checks": ["Single points, in VASP unless another code is named, on r²SCAN+rVV10 structures that the learned potential PET-MAD searched, at 0 K with static nuclei. One-shot HSE06 is HSE06's energy and levels on r²SCAN+rVV10's orbitals, without self-consistency. r²SCAN+rVV10's bare surface energies, as means over Wulff shapes, against 17 measured on oxides, nearly all by calorimetry on powders: 28% off on average (our mark is 25%), and 7 are too large in size; the changes between them are 79% off (mark 50%), and 37 of 49 go the right way. This missed our marks. The measurements disagree too: monoclinic ZrO2 has 3.45 J/m² by its heat of solution (Radha et al., 2009), and 1.93 by that of adsorbing water (Drazin and Castro, 2015). r²SCAN+rVV10's shifts of the outer atoms, against 18 from diffraction on TiO2, Al2O3, MgO and ZnO: 64% off on average (our mark is 40%), and 12 are too large in size; 16 of 18 have the right sign. This missed our marks. A search with twice the effort, from another seed, found a lower form, by over 0.02 J/m², in 0 of 40 bare films that keep their phase. The largest gain was 0.00 J/m², or 0% of their mean surface energy. The records give the forms so found, but a film with no such start may have missed as much."], "members": [{"member": "2 layers", "r²SCAN+rVV10": 1291.8, "r²SCAN": 1120.1, "PBEsol": 1085.0, "LDA": 1291.7, "one-shot HSE06": 1033.0, "HSE06": 1034.3}, {"member": "3 layers", "r²SCAN+rVV10": 920.6, "r²SCAN": 803.9, "PBEsol": 783.0, "LDA": 919.5, "one-shot HSE06": 755.5, "HSE06": 756.3}, {"member": "4 layers", "r²SCAN+rVV10": 718.0, "r²SCAN": 632.3, "PBEsol": 618.4, "LDA": 718.0, "one-shot HSE06": 602.2, "HSE06": 602.7}, {"member": "5 layers", "note": "A film that we count as having left this phase is 0.01 J/m² lower in r²SCAN+rVV10.", "r²SCAN+rVV10": 590.3, "r²SCAN": 524.1, "PBEsol": 513.4, "LDA": 590.0, "one-shot HSE06": 504.1, "HSE06": 504.2}, {"member": "6 layers", "note": "A film that we count as having left this phase is 0.03 J/m² lower in r²SCAN+rVV10.", "r²SCAN+rVV10": 504.2, "r²SCAN": 452.0, "PBEsol": 442.6, "LDA": 502.1, "one-shot HSE06": 437.9, "HSE06": 437.6}, {"member": "7 layers", "r²SCAN+rVV10": 440.7, "r²SCAN": 398.5, "PBEsol": 390.3, "LDA": 437.8, "one-shot HSE06": 388.8, "HSE06": 388.3}, {"member": "8 layers", "r²SCAN+rVV10": 393.8, "r²SCAN": 359.2, "PBEsol": 351.8, "LDA": 390.3, "one-shot HSE06": 352.8, "HSE06": 352.3}, {"member": "12 layers", "r²SCAN+rVV10": 282.7, "r²SCAN": 265.5, "PBEsol": 261.3, "LDA": 280.3, "one-shot HSE06": 267.3}], "agreement": {"margin": 3.0, "all methods": {"on_each_member's_sign": {"agree": 8, "disagree": 0}, "on_each_pair's_order": {"agree": 28, "disagree": 0}}, "r²SCAN against r²SCAN+rVV10": {"on_each_member's_sign": {"agree": 8, "disagree": 0}, "on_each_pair's_order": {"agree": 28, "disagree": 0}, "mean_difference": -73.3, "mean_absolute_difference_as_percent_of_the_mean_size": 11.4, "mean_absolute_difference_in_changes_between_members_as_percent_of_their_mean_size": 15.4}, "PBEsol against r²SCAN+rVV10": {"on_each_member's_sign": {"agree": 8, "disagree": 0}, "on_each_pair's_order": {"agree": 28, "disagree": 0}, "mean_difference": -87.0, "mean_absolute_difference_as_percent_of_the_mean_size": 13.5, "mean_absolute_difference_in_changes_between_members_as_percent_of_their_mean_size": 18.3}, "LDA against r²SCAN+rVV10": {"on_each_member's_sign": {"agree": 8, "disagree": 0}, "on_each_pair's_order": {"agree": 28, "disagree": 0}, "mean_difference": -1.55, "mean_absolute_difference_as_percent_of_the_mean_size": 0.2, "mean_absolute_difference_in_changes_between_members_as_percent_of_their_mean_size": 0.4}, "one-shot HSE06 against r²SCAN+rVV10": {"on_each_member's_sign": {"agree": 8, "disagree": 0}, "on_each_pair's_order": {"agree": 28, "disagree": 0}, "mean_difference": -100.0, "mean_absolute_difference_as_percent_of_the_mean_size": 15.6, "mean_absolute_difference_in_changes_between_members_as_percent_of_their_mean_size": 23.9}, "HSE06 against r²SCAN+rVV10": {"on_each_member's_sign": {"agree": 7, "disagree": 0}, "on_each_pair's_order": {"agree": 21, "disagree": 0}, "mean_difference": -112.0, "mean_absolute_difference_as_percent_of_the_mean_size": 16.1, "mean_absolute_difference_in_changes_between_members_as_percent_of_their_mean_size": 23.8}}}, {"quantity": "the film's gap, in eV", "methods_and_checks": ["Single points, in VASP unless another code is named, on r²SCAN+rVV10 structures that the learned potential PET-MAD searched, at 0 K with static nuclei. One-shot HSE06 is HSE06's energy and levels on r²SCAN+rVV10's orbitals, without self-consistency. The crystals' ionisation energies in HSE06, one-shot or self-consistent, against 9 from photoemission on oxides and GaN: 7% off on average (our mark is 10%), and 3 are too large in size; the changes between them are 71% off (mark 50%), and 24 of 27 go the right way. This missed our marks. A search with twice the effort, from another seed, found a lower form, by over 0.02 J/m², in 0 of 40 bare films that keep their phase. The largest gain was 0.00 J/m², or 0% of their mean surface energy. The records give the forms so found, but a film with no such start may have missed as much. One-shot gaps are wider than self-consistent ones by 10% in TiO2, 32% in CeO2, and within 5% of them in our other compounds that had both."], "members": [{"member": "2 layers", "r²SCAN+rVV10": 4.18, "one-shot HSE06": 5.38, "HSE06": 5.27}, {"member": "3 layers", "r²SCAN+rVV10": 3.99, "one-shot HSE06": 5.2, "HSE06": 5.08}, {"member": "4 layers", "r²SCAN+rVV10": 3.94, "one-shot HSE06": 5.16, "HSE06": 5.04}, {"member": "5 layers", "note": "A film that we count as having left this phase is 0.01 J/m² lower in r²SCAN+rVV10.", "r²SCAN+rVV10": 3.92, "one-shot HSE06": 5.14, "HSE06": 5.02}, {"member": "6 layers", "note": "A film that we count as having left this phase is 0.03 J/m² lower in r²SCAN+rVV10.", "r²SCAN+rVV10": 3.91, "one-shot HSE06": 5.13, "HSE06": 5.01}, {"member": "7 layers", "r²SCAN+rVV10": 3.9, "one-shot HSE06": 5.12, "HSE06": 5.0}, {"member": "8 layers", "r²SCAN+rVV10": 3.91, "one-shot HSE06": 5.13, "HSE06": 5.01}, {"member": "12 layers", "r²SCAN+rVV10": 3.91, "one-shot HSE06": 5.13}], "agreement": {"margin": 0.05, "all methods": {"on_each_member's_sign": {"agree": 8, "disagree": 0}, "on_each_pair's_order": {"agree": 12, "disagree": 0, "too_close_to_tell": 16}}, "one-shot HSE06 against r²SCAN+rVV10": {"on_each_member's_sign": {"agree": 8, "disagree": 0}, "on_each_pair's_order": {"agree": 12, "disagree": 0, "too_close_to_tell": 16}, "mean_difference": 1.22, "mean_absolute_difference_as_percent_of_the_mean_size": 30.7, "mean_absolute_difference_in_changes_between_members_as_percent_of_their_mean_size": 7.7}, "HSE06 against r²SCAN+rVV10": {"on_each_member's_sign": {"agree": 7, "disagree": 0}, "on_each_pair's_order": {"agree": 10, "disagree": 0, "too_close_to_tell": 11}, "mean_difference": 1.1, "mean_absolute_difference_as_percent_of_the_mean_size": 27.7, "mean_absolute_difference_in_changes_between_members_as_percent_of_their_mean_size": 4.9}}}, {"quantity": "the crystal's ionisation energy through the film's faces, as their mean, in eV", "methods_and_checks": ["Single points, in VASP unless another code is named, on r²SCAN+rVV10 structures that the learned potential PET-MAD searched, at 0 K with static nuclei. One-shot HSE06 is HSE06's energy and levels on r²SCAN+rVV10's orbitals, without self-consistency. The crystals' ionisation energies in HSE06, one-shot or self-consistent, against 9 from photoemission on oxides and GaN: 7% off on average (our mark is 10%), and 3 are too large in size; the changes between them are 71% off (mark 50%), and 24 of 27 go the right way. This missed our marks. A search with twice the effort, from another seed, found a lower form, by over 0.02 J/m², in 0 of 40 bare films that keep their phase. The largest gain was 0.00 J/m², or 0% of their mean surface energy. The records give the forms so found, but a film with no such start may have missed as much. One-shot gaps are wider than self-consistent ones by 10% in TiO2, 32% in CeO2, and within 5% of them in our other compounds that had both."], "members": [{"member": "2 layers", "r²SCAN+rVV10": 7.46, "one-shot HSE06": 8.2, "HSE06": 8.18}, {"member": "3 layers", "r²SCAN+rVV10": 7.89, "one-shot HSE06": 8.62, "HSE06": 8.64}, {"member": "4 layers", "r²SCAN+rVV10": 7.98, "one-shot HSE06": 8.71, "HSE06": 8.73}, {"member": "5 layers", "note": "A film that we count as having left this phase is 0.01 J/m² lower in r²SCAN+rVV10.", "r²SCAN+rVV10": 8.07, "one-shot HSE06": 8.8, "HSE06": 8.82}, {"member": "6 layers", "note": "A film that we count as having left this phase is 0.03 J/m² lower in r²SCAN+rVV10.", "r²SCAN+rVV10": 8.12, "one-shot HSE06": 8.84, "HSE06": 8.86}, {"member": "7 layers", "r²SCAN+rVV10": 8.13, "one-shot HSE06": 8.86, "HSE06": 8.88}, {"member": "8 layers", "r²SCAN+rVV10": 8.15, "one-shot HSE06": 8.87, "HSE06": 8.89}, {"member": "12 layers", "r²SCAN+rVV10": 8.17, "one-shot HSE06": 8.9}], "agreement": {"margin": 0.05, "all methods": {"on_each_member's_sign": {"agree": 8, "disagree": 0}, "on_each_pair's_order": {"agree": 21, "disagree": 0, "too_close_to_tell": 7}}, "one-shot HSE06 against r²SCAN+rVV10": {"on_each_member's_sign": {"agree": 8, "disagree": 0}, "on_each_pair's_order": {"agree": 21, "disagree": 0, "too_close_to_tell": 7}, "mean_difference": 0.729, "mean_absolute_difference_as_percent_of_the_mean_size": 9.1, "mean_absolute_difference_in_changes_between_members_as_percent_of_their_mean_size": 2.8}, "HSE06 against r²SCAN+rVV10": {"on_each_member's_sign": {"agree": 7, "disagree": 0}, "on_each_pair's_order": {"agree": 17, "disagree": 0, "too_close_to_tell": 4}, "mean_difference": 0.743, "mean_absolute_difference_as_percent_of_the_mean_size": 9.3, "mean_absolute_difference_in_changes_between_members_as_percent_of_their_mean_size": 4.5}}}, {"quantity": "the mean surface stress, in N/m", "methods_and_checks": ["Single points, in VASP unless another code is named, on r²SCAN+rVV10 structures that the learned potential PET-MAD searched, at 0 K with static nuclei. One-shot HSE06 is HSE06's energy and levels on r²SCAN+rVV10's orbitals, without self-consistency. It hasn't been checked against measurements. A search with twice the effort, from another seed, found a lower form, by over 0.02 J/m², in 0 of 40 bare films that keep their phase. The largest gain was 0.00 J/m², or 0% of their mean surface energy. The records give the forms so found, but a film with no such start may have missed as much."], "members": [{"member": "2 layers", "r²SCAN+rVV10": 1.55}, {"member": "3 layers", "r²SCAN+rVV10": 1.73}, {"member": "4 layers", "r²SCAN+rVV10": 1.85}, {"member": "5 layers", "note": "A film that we count as having left this phase is 0.01 J/m² lower in r²SCAN+rVV10.", "r²SCAN+rVV10": 1.95}, {"member": "6 layers", "note": "A film that we count as having left this phase is 0.03 J/m² lower in r²SCAN+rVV10.", "r²SCAN+rVV10": 1.94}, {"member": "7 layers", "r²SCAN+rVV10": 1.93}, {"member": "8 layers", "r²SCAN+rVV10": 1.92}, {"member": "12 layers", "r²SCAN+rVV10": 2.12}]}]}